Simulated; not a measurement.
{"formula": "K2CuNbS4", "space_group": "Fddd", "property": "a U for most anions' p and metals' d shells, and the gap", "method": {"name": "ACBN0, starting from the crystal as relaxed in r²SCAN+rVV10", "program": "Octopus 16.4; Quantum ESPRESSO 7.5", "run_in": "PBEsol+U by ACBN0", "as_run": ["Octopus calculated a U, less its J, for each shell below, from its own orbitals and occupations by ACBN0, self-consistently in PBEsol, without spin or spin–orbit coupling and with no atom moved."], "by_quantity": ["band gap: PBEsol with ACBN0's U's"], "in_general": "ACBN0 gives most anions' p shells and most metals' filled or filling d shells a U, from their Hartree–Fock energy, self-consistently in PBEsol without spin–orbit coupling. Its orbitals aren't orthogonalised, which can change gaps by 1 eV. A magnet starts from its ground state's order, and its orbitals' states aren't searched. On 67 crystals, four magnetic, our tests missed measured gaps by 0.5 eV on average, and by up to 2.4. Octopus calculates the U's and the bands, and Quantum ESPRESSO checks the gap with the same U's. Our own scripts read the gaps from them."}, "notes": ["Octopus calculated a U, less its J, for each shell below, from its own orbitals and occupations by ACBN0, self-consistently in PBEsol, without spin or spin–orbit coupling and with no atom moved.", "Hubbard U: Cu 3d 2.22, Nb 4d 0.32 and S 3p 2.94 eV. No other shell gets one. A state counts towards a U by its share on that shell, so the U is smaller, often by half, where the shell's band mixes with another.", "The band edges were sought on the k-mesh, and at the ground state's own edges and nearest valleys."], "structure": {"origin_choice": 2, "cell": {"a": 5.525, "b": 12.969, "c": 22.868}, "sites": [["K", "16g", 0.125, 0.125, 0.446], ["Cu", "8a", 0.125, 0.125, 0.125], ["Nb", "8b", 0.125, 0.125, 0.625], ["S", "32h", 0.1196, 0.2732, 0.9313]], "relaxed_in": "r²SCAN+rVV10", "starting_structure": "a measured one from the Crystallography Open Database"}, "values": {"band_gap_by_ACBN0_in_eV": 2.21, "mean_U_of_the_most_electronegative_anion's_p_shell_by_ACBN0_in_eV": 2.9}, "notes_on_the_results": {"notes": ["Band gap: those U's give 2.21 eV (Quantum ESPRESSO, which checks it, gives 2.21 eV). It is indirect, and the least direct one is 2.46 eV. In plain PBEsol, on the same structure, the gap is 1.94 eV."]}, "run_times": {"this_calculation": ["Octopus, PBEsol ACBN0 self-consistent DFT+U ground state with a second run without U (16 atoms, 16 k-points, 34×70×42 real-space grid): 52 min on 16 vCPUs (Intel Xeon)."]}}